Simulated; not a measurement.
{"formula": "Fe2O3", "space_group": "Pbcn", "property": "band gap and magnetic moments under pressure", "method": {"name": "r²SCAN+U (U = 2.5 eV on Fe), from cells of slightly less and more volume with the shape and atoms relaxed, at 0 K", "program": "dft", "known_error": "In our tests of r²SCAN on nine mostly stiff crystals without moments, the gap's dE/d ln V was on average 1.0 eV from the measured one and its dE/dP 7 meV per GPa, though a soft crystal's error per GPa can be many times that, and those tests say nothing of a magnet's slopes."}, "notes": ["The remaining notes are on the crystal's structure and ground state.", "A real form can lie above another if it is made at high pressure or temperature. DFT can also misrank two forms, as r²SCAN puts rutile above anatase, and hcp Co above bcc.", "In our tests on oxides, the gap in r²SCAN with a U missed measured ones by 0.5 eV on average, and was about as often too wide as too narrow.", "r²SCAN+U can choose the wrong magnetic order, or give one to a crystal that really has none."], "caution": "Some of these results are doubtful; see the notes after them.", "values": {"gap_slope_with_pressure_meV_per_GPa": -3.1, "gap_slope_with_log_volume_eV": 0.68, "least_direct_gap_slope_with_log_volume_eV": 0.53, "log_moment_slope_with_log_volume": 0.13, "hydrostatic_bulk_modulus_GPa": 215}, "measured": ["Measured on Fe2O3 (corundum, R-3c): bulk modulus 206.6 GPa.", "Measured on Fe2O3 (hematite, R-3c): bulk modulus 225 GPa (isothermal).", "Measured on Fe2O3 (hematite, R-3c): bulk modulus 202.7 GPa (polycrystal, 298 K, isothermal, ultrasonic interferometry)."], "structure": {"cell": {"a": 7.423, "b": 5.07, "c": 5.241}, "sites": [["Fe", "8d", 0.113, 0.248, 0.0273], ["O", "4c", 0, 0.9527, 0.25], ["O", "8d", 0.1538, 0.3929, 0.4001]], "relaxed_in": "r²SCAN+U (U = 2.5 eV on Fe)", "starting_structure": "a calculated one from the Materials Project"}, "ground_state": {"method": "r²SCAN+U", "program": "dft", "energy_above_hull_meV_per_atom": 58, "band_gap_eV": 2.13, "magnetic_order": "antiferromagnetic"}, "notes_on_the_results": {"notes": ["With 2% less and more volume (steps of 0.02 in ln V), and the shape and atoms relaxed, in the same magnetic order, the pressure changes by +4.48 and −4.11 GPa, which is a bulk modulus of 215 GPa. Each 1% of volume changes a by 0.34%, b by 0.31% and c by 0.35%.", "The r²SCAN+U gap changes by −16 meV when squeezed and by +11 meV when stretched, so dE/d ln V is 0.68 eV and dE/dP is −3.1 meV per GPa.", "The least direct gap changes by −13 meV when squeezed and by +8 meV when stretched, so its dE/d ln V is 0.53 eV and its dE/dP is −2.5 meV per GPa. The two sides differ, so that slope is rough.", "The integral of the spin density's size, which is 1.75 μB per atom, changes by −0.26% when squeezed and by +0.24% when stretched, so d ln m/d ln V is 0.13.", "A slope of under 1 eV in the volume is within the method's error, so even its sign is unsure.", "The remaining notes are on the crystal's structure and ground state.", "The crystal lies 58 meV per atom above another structure of this formula, a measured one (COD 2101167) in space group R-3c."]}, "run_times": {"this_property": ["r²SCAN+U relaxation in a fixed cell, 6 runs (20 atoms, 200 k-points, spin-polarised): from 21 s (2 steps) to 39 s (4 steps) on 16 vCPUs (AMD EPYC), summing to 3.0 min.", "r²SCAN+U single point with band energies, 3 runs (20 atoms, 200 k-points, bands at 59 k-points, spin-polarised): 19 to 24 s each on 16 vCPUs (AMD EPYC), summing to 63 s.", "Together these used 65 vCPU-minutes."]}}